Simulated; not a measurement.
{"material": "amorphous SiO₂/largely crystalline HfO₂ with an oxide layer of Ce, at 3.6×10¹⁴ cations/cm²", "family": "thinner and thicker dipole layers between amorphous silica and largely crystalline hafnia", "design": {"dopant": "Ce", "codopant": null, "share": 50, "cations": 4}, "added_cations_1e14_per_cm2": {"Ce": 3.63}, "method": "Learned potentials made this structure. NEP89 quenched the two films, and PET-MAD relaxed them, and then, with every mass set to 25 u, melted the middle of the stack at 5000 K, held it at 3200 K for 4.5 ps, cooled it to 1400 K in 9 ps and then to 100 K, and relaxed it. r²SCAN at 500 eV (PAW, Γ point, dipole correction) then relaxed it for up to 12 steps, towards 0.12 eV/Å. Atoms tagged 0 stayed where the potentials put them, and those tagged 2 moved as one body. The undoped stacks' and crystalline oxides' values were calculated beforehand in the DFT code, with the same PAW files. A threshold shift is the vacuum step of a blank, which is the same stack with a layer of HfO₂, less this stack's. The blank's layer has as many cations as this one. What HSE06 adds to the blank is taken from a blank with eight. No cell was tested for whether bonds still join the silica to the hafnia.", "check_against_measurements": "At this dose the method failed its check. With La, Al and Y, mean shifts from the blank were 0.165 V off, where predicting no shift gives 0.166, though the three came out in the measured order. From the stack with no layer, which wasn't the check's zero, they were 0.05 V off. The measured values were interpolated or scaled from other doses, and the other elements and quantities are unchecked at this one. No measured shift was compared for Ce.", "limits": "There is no silicon channel, gate metal or fixed charge, and the layer was put at the interface by hand. The potentials have no explicit long-range electrostatics. PET-MAD's energies favour large dipoles more than r²SCAN's do, so it probably exaggerates differences between layers. The slab's free faces can set its gap. The melt's height is fixed by an assumed volume for each oxide, which the added thickness mostly repeats.", "note": "This is one small glass. Its step scatters from glass to glass by 0.6 to 1.2 V, depending on the layer, so only the mean of many is a prediction. A state's shares are as the DFT code divides it among the atoms, and another division would give other shares.", "zero_of_the_shifts": "The blank only adds HfO₂ to HfO₂, which should shift nothing, yet its vacuum step lies 0.21 ± 0.05 V from that of the stack with no layer, for an unknown cause. So the zero of these shifts is unsure by about that much, and those from the blank were mostly more negative than the measured ones.", "threshold_shift_of_all_cells_V": {"mean": -0.343, "standard_error": 0.061, "cells": 125, "mean_from_the_stack_with_no_layer": -0.133}, "r2SCAN": {"vacuum_step_hafnia_less_silica_eV": 0.068, "slab_gap_eV": 0.866, "highest_filled_state_shares": {"Si": 0.0, "O": 0.96, "Hf": 0.04, "Ce": 0.0}, "lowest_empty_state_shares": {"Si": 0.0, "O": 0.04, "Hf": 0.0, "Ce": 0.96}, "threshold_shift_V": -1.724, "largest_force_left_eV_per_angstrom": 0.298, "dopants": {"Ce": {"effective_coordination_number": 4.76, "oxygen_bond_angstrom": 2.244, "share_of_its_oxygens_on_Si": 0.27, "share_of_its_oxygens_on_Hf": 0.82}}, "Si_O_Si_bridges": 42, "oxygens_on_one_Si": 11, "O_O_bonds": 0}, "structure_from_the_learned_potentials": {"cell_angstrom": [10.5, 10.5, 28.0], "elements": "Si O O Si O O Si O O O O O O O O O O O Si Si O Si O O O O Si Si O O Si O O Si Si O Si O Si Si O O O O Si Si O O O O O O O Si Si O O O Si Si Si O O Si O O O Si O O O Si O O O O Hf O O O O Hf O O O O Hf O O O O O O Hf O Hf O O Hf O O O O Hf Hf Hf Hf Hf O Hf Hf Hf Hf O Hf Hf Hf O Hf O O O O Hf O Hf O O O O O O O O O O Hf O O Hf O Hf O O Ce O Ce Ce O O O O Ce O O O", "tags": "001001101000110110010000100110111011001001111000011011011100100101110101111211211112112222121222212212221121211121221122111221112212122211222112111111111111", "positions_angstrom": [[9.808, 4.388, 6.091], [6.827, 3.411, 7.885], [9.451, 3.346, 10.168], [0.954, 9.727, 6.538], [6.502, 7.398, 5.542], [5.094, 6.686, 9.77], [3.001, 4.512, 9.302], [2.878, 5.903, 8.447], [8.659, 7.559, 9.876], [0.759, 0.532, 5.552], [5.803, 4.938, 6.094], [9.678, 7.114, 7.546], [5.596, 6.193, 12.278], [3.859, 0.72, 13.742], [9.866, 4.404, 7.706], [3.227, 8.34, 9.521], [9.591, 0.184, 14.34], [4.779, 7.23, 7.379], [6.358, 0.833, 6.526], [9.694, 0.606, 11.0], [8.28, 4.0, 5.696], [10.03, 7.358, 5.983], [0.396, 3.266, 5.598], [7.738, 0.859, 7.425], [6.134, 4.419, 10.383], [0.888, 8.255, 5.857], [6.811, 3.658, 6.288], [8.937, 8.107, 11.414], [2.64, 10.046, 11.378], [4.859, 0.7, 7.242], [10.408, 3.683, 9.033], [4.738, 8.569, 11.775], [4.727, 3.134, 13.138], [3.263, 0.778, 7.677], [5.811, 3.302, 9.157], [3.546, 4.907, 10.808], [3.914, 7.117, 8.722], [10.159, 9.804, 7.56], [5.938, 7.807, 12.573], [6.037, 6.415, 6.737], [4.265, 3.652, 8.704], [5.445, 1.816, 17.958], [8.834, 1.417, 12.148], [1.527, 3.802, 9.222], [5.059, 5.552, 10.898], [0.844, 1.93, 6.403], [7.196, 6.24, 7.896], [6.655, 10.052, 5.545], [10.175, 5.834, 5.416], [2.877, 2.118, 11.676], [1.189, 6.493, 14.171], [2.39, 1.992, 6.966], [2.209, 7.551, 11.891], [2.315, 0.96, 10.723], [7.415, 8.677, 5.939], [9.628, 9.566, 11.411], [0.694, 1.096, 10.685], [3.023, 1.006, 9.258], [9.21, 0.554, 8.072], [8.287, 7.394, 8.314], [8.916, 1.533, 13.82], [6.299, 2.237, 5.682], [8.869, 8.301, 5.295], [3.226, 8.58, 11.168], [10.222, 1.77, 7.603], [9.583, 7.861, 18.96], [6.008, 1.981, 10.042], [3.384, 2.206, 13.24], [7.6, 8.695, 7.582], [8.879, 0.624, 9.613], [2.43, 9.941, 7.206], [1.018, 7.647, 13.056], [9.74, 2.863, 14.158], [3.866, 5.556, 14.226], [1.484, 6.88, 17.534], [6.292, 8.901, 22.694], [4.709, 6.519, 18.651], [2.178, 2.594, 14.25], [2.793, 8.904, 22.696], [6.663, 7.56, 17.861], [10.115, 10.342, 18.879], [2.618, 6.278, 15.535], [3.046, 1.147, 17.141], [4.538, 6.498, 20.691], [3.055, 5.221, 18.994], [1.093, 9.623, 16.932], [4.536, 2.5, 22.268], [9.79, 6.462, 22.652], [1.04, 9.223, 20.882], [2.79, 3.649, 22.705], [5.281, 10.001, 16.347], [6.287, 1.207, 22.638], [6.781, 5.954, 15.685], [2.79, 10.338, 21.162], [1.032, 1.252, 20.682], [6.292, 10.338, 21.165], [4.536, 1.248, 20.682], [10.27, 4.691, 16.556], [9.791, 10.342, 21.168], [9.792, 8.906, 22.7], [1.726, 3.014, 18.498], [4.541, 9.221, 20.876], [8.04, 1.251, 20.686], [4.542, 7.754, 22.272], [0.878, 8.452, 18.664], [8.0, 9.017, 18.387], [1.037, 2.5, 22.272], [5.604, 4.755, 14.522], [6.285, 3.649, 22.695], [1.012, 4.976, 18.176], [5.477, 7.91, 16.069], [1.269, 1.096, 18.357], [8.043, 7.754, 22.273], [10.068, 7.334, 12.291], [6.288, 5.089, 21.171], [2.789, 5.09, 21.178], [0.654, 3.23, 15.465], [3.484, 8.153, 15.412], [1.041, 7.756, 22.277], [9.788, 1.21, 22.643], [4.226, 8.359, 18.061], [2.563, 10.146, 19.102], [5.914, 8.071, 14.136], [9.79, 5.092, 21.179], [8.043, 6.5, 20.69], [9.728, 10.222, 16.231], [5.242, 3.271, 15.829], [6.334, 10.025, 19.09], [8.041, 3.974, 20.885], [8.044, 9.223, 20.88], [2.259, 4.401, 16.368], [2.79, 6.461, 22.648], [7.437, 8.136, 12.036], [2.786, 1.207, 22.633], [1.039, 3.976, 20.89], [6.293, 6.459, 22.643], [6.77, 1.839, 16.408], [8.808, 8.554, 16.578], [4.535, 3.972, 20.88], [8.038, 2.503, 22.272], [9.787, 3.651, 22.704], [4.548, 10.367, 18.206], [0.28, 1.623, 16.576], [1.036, 6.503, 20.694], [8.041, 5.382, 17.501], [7.075, 4.187, 13.177], [3.918, 3.298, 17.624], [6.671, 2.652, 12.049], [4.43, 6.085, 16.719], [8.058, 0.439, 17.121], [7.366, 1.641, 14.329], [9.74, 5.04, 19.049], [2.73, 10.115, 15.125], [6.164, 5.134, 18.932], [1.295, 9.072, 13.836], [7.772, 3.397, 16.937]]}, "structure_after_r2SCAN": {"cell_angstrom": [10.5, 10.5, 28.0], "elements": "Si O O Si O O Si O O O O O O O O O O O Si Si O Si O O O O Si Si O O Si O O Si Si O Si O Si Si O O O O Si Si O O O O O O O Si Si O O O Si Si Si O O Si O O O Si O O O Si O O O O Hf O O O O Hf O O O O Hf O O O O O O Hf O Hf O O Hf O O O O Hf Hf Hf Hf Hf O Hf Hf Hf Hf O Hf Hf Hf O Hf O O O O Hf O Hf O O O O O O O O O O Hf O O Hf O Hf O O Ce O Ce Ce O O O O Ce O O O", "tags": "001001101000110110010000100110111011001001111000011011011100100101110101111211211112112222121222212212221121211121221122111221112212122211222112111111111111", "positions_angstrom": [[9.808, 4.388, 6.091], [6.827, 3.411, 7.885], [9.415, 3.364, 10.173], [0.954, 9.727, 6.538], [6.502, 7.398, 5.542], [5.104, 6.625, 9.727], [3.007, 4.518, 9.315], [2.878, 5.903, 8.447], [8.708, 7.437, 9.868], [0.759, 0.532, 5.552], [5.803, 4.938, 6.094], [9.678, 7.114, 7.546], [5.779, 6.14, 12.168], [4.167, 0.23, 13.555], [9.866, 4.404, 7.706], [3.238, 8.31, 9.556], [9.517, -0.348, 13.985], [4.779, 7.23, 7.379], [6.358, 0.833, 6.526], [9.837, 0.452, 10.919], [8.28, 4.0, 5.696], [10.03, 7.358, 5.983], [0.396, 3.266, 5.598], [7.738, 0.859, 7.425], [6.16, 4.343, 10.348], [0.888, 8.255, 5.857], [6.811, 3.658, 6.288], [9.052, 8.001, 11.39], [2.625, 9.952, 11.392], [4.859, 0.7, 7.242], [10.397, 3.724, 9.061], [4.805, 8.486, 11.77], [5.08, 2.658, 13.068], [3.263, 0.778, 7.677], [5.798, 3.257, 9.134], [3.582, 4.887, 10.815], [3.914, 7.117, 8.722], [10.159, 9.804, 7.56], [6.071, 7.729, 12.512], [6.037, 6.415, 6.737], [4.265, 3.652, 8.704], [5.785, 1.174, 17.839], [9.003, 1.242, 12.07], [1.518, 3.823, 9.242], [5.116, 5.499, 10.864], [0.844, 1.93, 6.403], [7.196, 6.24, 7.896], [6.655, 10.052, 5.545], [10.175, 5.834, 5.416], [3.029, 1.952, 11.709], [1.409, 6.111, 14.057], [2.39, 1.992, 6.966], [2.28, 7.503, 11.982], [2.397, 0.874, 10.716], [7.415, 8.677, 5.939], [9.878, 9.386, 11.208], [0.787, 1.059, 10.582], [3.103, 0.962, 9.262], [9.21, 0.554, 8.072], [8.287, 7.394, 8.314], [9.092, 1.152, 13.74], [6.299, 2.237, 5.682], [8.869, 8.301, 5.295], [3.277, 8.51, 11.206], [10.222, 1.77, 7.603], [9.918, 7.037, 18.536], [6.04, 1.904, 9.947], [3.72, 1.765, 13.198], [7.6, 8.695, 7.582], [8.903, 0.583, 9.615], [2.43, 9.941, 7.206], [1.08, 7.384, 13.126], [10.133, 2.294, 14.151], [4.163, 5.058, 14.052], [1.94, 6.199, 17.39], [6.664, 8.077, 22.489], [5.134, 5.849, 18.468], [2.584, 2.04, 14.318], [3.166, 8.08, 22.491], [7.055, 6.904, 17.716], [10.399, 9.535, 18.772], [2.871, 5.71, 15.373], [3.38, 0.447, 17.01], [4.91, 5.674, 20.486], [3.44, 4.41, 18.808], [1.444, 8.912, 16.833], [4.909, 1.676, 22.063], [10.162, 5.638, 22.448], [1.412, 8.399, 20.677], [3.162, 2.825, 22.5], [5.491, 9.457, 16.203], [6.66, 0.384, 22.433], [7.036, 5.569, 15.457], [3.163, 9.514, 20.957], [1.405, 0.428, 20.478], [6.664, 9.515, 20.96], [4.908, 0.424, 20.477], [10.628, 4.099, 16.442], [10.164, 9.518, 20.963], [10.164, 8.082, 22.495], [1.842, 2.282, 18.05], [4.913, 8.397, 20.672], [8.413, 0.428, 20.481], [4.914, 6.93, 22.067], [1.219, 7.711, 18.48], [8.466, 8.48, 18.081], [1.41, 1.676, 22.068], [5.854, 4.244, 14.525], [6.657, 2.825, 22.49], [1.386, 4.31, 18.055], [5.834, 7.291, 15.95], [1.521, 0.292, 18.144], [8.415, 6.931, 22.068], [10.117, 7.186, 12.327], [6.661, 4.265, 20.966], [3.161, 4.266, 20.973], [1.013, 2.522, 15.521], [3.763, 7.56, 15.318], [1.413, 6.932, 22.072], [10.16, 0.386, 22.438], [4.661, 7.696, 17.861], [2.911, 9.407, 18.909], [6.099, 7.919, 14.075], [10.162, 4.268, 20.974], [8.416, 5.676, 20.485], [10.216, 9.363, 15.642], [5.566, 2.674, 15.762], [6.751, 9.339, 18.857], [8.413, 3.15, 20.68], [8.417, 8.399, 20.675], [2.606, 3.835, 16.219], [3.163, 5.637, 22.444], [7.543, 8.184, 11.962], [3.158, 0.383, 22.428], [1.412, 3.152, 20.685], [6.666, 5.635, 22.438], [7.213, 1.244, 16.358], [9.114, 7.892, 16.238], [4.908, 3.148, 20.675], [8.411, 1.679, 22.067], [10.16, 2.827, 22.5], [4.921, 9.718, 18.144], [0.595, 0.72, 16.297], [1.408, 5.679, 20.49], [8.477, 4.869, 17.453], [7.299, 4.003, 13.068], [4.243, 2.651, 17.434], [6.995, 2.544, 11.841], [4.758, 5.405, 16.549], [8.504, -0.241, 16.789], [7.589, 1.41, 14.279], [10.096, 4.276, 18.888], [3.333, 9.616, 15.151], [6.542, 4.435, 18.713], [1.18, 8.688, 14.13], [8.125, 2.857, 16.876]]}, "run_times": ["melt and quench of 2 cells with the learned potential PET-MAD, 64 runs (156 atoms): 2,606 to 5,207 s each on 4 vCPUs (AMD EPYC, Intel Xeon).", "r²SCAN relaxation, 128 runs (156 atoms): 310 to 4,120 s each on 16 vCPUs (AMD EPYC, Intel Xeon).", "HSE06 single point, 4 runs (156 atoms): 414 to 1,351 s each on 16 vCPUs (AMD EPYC)."]}